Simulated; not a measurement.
{"formula": "La2Ir3AuSi4", "space_group": "P-4m2", "property": "relaxed structure and formation energy", "method": {"name": "r²SCAN", "program": "dft", "known_error": "On alloys and other crystals with few anions or none in our tests, it missed measured formation enthalpies by 0.05 eV per atom and volumes by 1.5% on average. Its competing phases and elements may have used any of our builds. Put on one zero, their energies agreed within 0.13 meV per atom in nine of ten, but about one magnetic run in fifty ended in another state."}, "notes": ["A learned potential took the relaxation's first steps, and DFT finished it. No distortion of lower symmetry was looked for, except any that an order of spins or orbitals brings, so the crystal may be unstable against one.", "The values with spin–orbit coupling rest on a further run, with no atom moved. All the others leave it out.", "The hull is built from a list of measured and predicted phases of these elements, in the same method. Most of those were relaxed by a learned potential and then loosely by DFT, which in a few left the potential's cell as it was.", "In our tests the cohesive energies of 22 transition metals missed by 0.4 eV per atom on average, and a compound carries its elements' errors in proportion.", "The states at the Fermi level are averaged over about 0.1 eV.", "A label such as Ir1 counts that element's sites, in the structure's order.", "The formation energy is relative to double hcp La, fcc Ir, fcc Au and diamond Si.", "Our list of phases has no other structure of this formula, so none was compared."], "values": {"formation_energy_eV_per_atom": -0.946, "energy_above_hull_meV_per_atom": 71, "cohesive_energy_eV_per_atom": 6.08, "band_gap_eV": 0.0, "states_at_fermi_level_per_eV_per_atom": 0.48, "unenhanced_sommerfeld_coefficient_mJ_per_K2_per_mol_of_atoms": 1.14, "density_g_per_cm3": 10.65, "volume_Å3_per_atom": 18.14, "magnetic_order": "none", "formation_energy_with_spin_orbit_eV_per_atom": -0.95, "band_gap_with_spin_orbit_eV": 0.0, "states_at_fermi_level_with_spin_orbit_per_eV_per_atom": 0.51, "dimensions_of_bonding": 3, "is_polar": false, "nearest_neighbours_Å": {"Ir–Si": 2.4, "Au–Si": 2.53, "La–Si": 3.21}, "neighbours": {"La": "8 Si (4 at 3.21 and 4 at 3.25 Å), 6 Ir (4 at 3.24 and 2 at 3.35 Å) and 2 Au at 3.35 Å", "Ir1": "4 Si at 2.53 Å, 4 Au at 3.02 Å and 4 La at 3.35 Å", "Ir2": "5 Si (1 at 2.40 and 4 at 2.45 Å) and 4 La at 3.24 Å", "Au": "4 Si at 2.53 Å, 4 Ir at 3.02 Å and 4 La at 3.35 Å", "Si1 and Si2": "4 Ir at 2.45 Å, 4 Si at 3.02 Å and 4 La at 3.21 Å", "Si3": "3 Ir (1 at 2.40 and 2 at 2.53 Å), 2 Au at 2.53 Å and 4 La at 3.25 Å"}, "shortest_distances_of_other_pairs_Å": {"Ir–Ir": 3.87}, "lowest_mixture_of_other_formulas": [{"formula": "LaIr2Si2", "space_group": "I4/mmm", "share_of_atoms": 0.75, "formation_energy_eV_per_atom": -1.125, "structure_is_from": "the Materials Project"}, {"formula": "LaAu2Si2", "space_group": "I4/mmm", "share_of_atoms": 0.25, "formation_energy_eV_per_atom": -0.693, "structure_is_from": "the Materials Project"}], "energy_above_that_mixture_meV_per_atom": 71}, "structure": {"cell": {"a": 4.267, "c": 9.962}, "sites": [["La", "2g", 0, 0.5, 0.2598], ["Ir", "1a", 0, 0, 0], ["Ir", "2g", 0, 0.5, 0.6218], ["Au", "1b", 0.5, 0.5, 0], ["Si", "1c", 0.5, 0.5, 0.5], ["Si", "1d", 0, 0, 0.5], ["Si", "2g", 0, 0.5, 0.8627]], "relaxed_in": "r²SCAN", "before_relaxation": {"source": "a calculated one from the Alexandria database", "space_group": "P-4m2", "cell": {"a": 4.288, "c": 9.987}, "sites": [["La", "2g", 0, 0.5, 0.2612], ["Ir", "1a", 0, 0, 0], ["Ir", "2g", 0, 0.5, 0.6217], ["Au", "1b", 0.5, 0.5, 0], ["Si", "1c", 0.5, 0.5, 0.5], ["Si", "1d", 0, 0, 0.5], ["Si", "2g", 0, 0.5, 0.8625]]}}, "notes_on_the_results": {"notes": ["No lower state came from starting with parallel or opposed spins."]}, "run_times": {"relaxation_and_ground_state": ["The learned potential PET-MAD, first guess at the structure, which DFT may not use (10 atoms): 16 s on 4 vCPUs (AMD EPYC).", "r²SCAN single point, 9 runs (10 atoms): from 10 s (196 k-points, light settings) to 28 s (192 k-points, spin-polarised, light settings) on 4 vCPUs (AMD EPYC), summing to 2.5 min.", "r²SCAN single point, 3 runs (20 atoms, spin-polarised, light settings): from 17 s (98 k-points) to 22 s (128 k-points) on 16 vCPUs (AMD EPYC), summing to 59 s.", "r²SCAN relaxation (10 atoms, 216 k-points, 6 steps): 32 s on 4 vCPUs (AMD EPYC).", "r²SCAN single point with band energies (10 atoms, 256 k-points, bands at 126 k-points): 13 s on 16 vCPUs (AMD EPYC).", "r²SCAN single point with density of states (10 atoms, 147 k-points, 1,176-point k-mesh for the density of states): 21 s on 4 vCPUs (AMD EPYC).", "r²SCAN+SOC single point with density of states (10 atoms, 147 k-points, 1,176-point k-mesh for the density of states): 31 s on 16 vCPUs (AMD EPYC).", "Together these used 42 vCPU-minutes."]}}